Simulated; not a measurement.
{"step": "CH2CH2I* + O* → CH2ICH* + OH*", "face": "Ru(0001)", "about": "Part of a network of reactions for the thermal atomic layer deposition of Ru on itself. The slab was cut from the crystal at rev-vdW-DF2's lattice (a = 2.711, c = 4.276 Å), and is 6.4 Å thick, with its lowest 50% of atoms held. In rev-vdW-DF2's tests of this slab with Cl, CO and an adatom, a finer k-mesh than the energies' moved an energy of adsorption by up to 0.01 eV (0.5%), a wider cell (where the site was the same) by 0.01 eV (0.6%), and more held layers by 0.07 eV (3.3%), where the percentages are of those energies' mean size.", "method": "Plane-wave PAW DFT in our DFT code. rev-vdW-DF2 made the structures and vibrations, from starts that learned potentials proposed, and r²SCAN+rVV10, optB88-vdW and RPBE are single points on those structures. optB88-vdW is close kin to rev-vdW-DF2, so their agreement shows little, and RPBE has no dispersion, so it binds large fragments too weakly. A star marks what is adsorbed. Each fragment is alone in its cell on a clean face, where a film that grows is crowded and rough. Energies are electronic, with no zero-point energy unless they say so. The slab is Ru64, with its lowest 32 atoms held, in a cell of 1.02 nm² by 22.5 Å, with a dipole correction. Its k-mesh is 2×2 shifted for structures and 3×3 shifted for energies, which are extrapolated from a Gaussian smearing of 0.2 eV. Each energy had a search for lower electronic states. rev-vdW-DF2's also tested for a magnet, and the other methods have spin only where it found one. Wavenumbers are with the slab held still, so by the reduced mass the stretch of a bond to one of its atoms is too low, by up to about half where that atom is much the lighter. Reactants and products are each at their lowest found, and apart, from runs that aren't among those timed here. Atoms count as bonded within 1.22 times the sum of their covalent radii plus 0.1 Å, and hollows of different stacking aren't told apart.", "search": "The learned potential PET-MAD began 36 scans and 80 guesses with the bonds half made, and refined the lowest. Another learned potential climbed from 32 copies of the lowest tops. DFT tried 3 of the lowest paths, and a lower one may exist. Moves between sites and conformers are taken to be faster than the step. One calculator jumped between all these structures, which is the likely cause of any warning on its trajectory's energy.", "known_errors": ["Against 15 barriers of small molecules on Ru, Rh, Ir and NiAl, derived from measurements (three are those of functionals that match molecular beams, one of them RPBE), the mean absolute error was 0.41 eV (46% of the mean size) in rev-vdW-DF2, 0.50 (55%) in r²SCAN+rVV10, 0.35 (39%) in optB88-vdW and 0.16 (18%) in RPBE. On average rev-vdW-DF2 put the 7 from the gas 0.56 eV (77%) too low, the 5 splittings on the surface 0.29 eV (31%) too low and the 3 recombinations 0.28 eV (22%) too high. In rev-vdW-DF2, 29 differences between them of over 0.2 eV (0.87 on average) were 58% off, and 86% had the right sign. So rev-vdW-DF2 missed our pass mark (0.2 eV and 25%, with differences under 50% off and 85% right in sign). RPBE met it. Trends between faces are barely tested. No measured case had a halogen, a precursor or a large ligand, or was on Mo or a silicide.", "A random 162 steps were searched again on PET-MAD alone, about three times as hard and from another seed. In rev-vdW-DF2 its top was over 0.1 eV lower (about 14% of a typical barrier) in 24, and that much higher in 11. Only 10 of the lower ones were converged saddles that lead to the products, and those were at most 0.5 eV lower.", "As a test of the program alone, VASP made r²SCAN+rVV10 single points on the same structures for 1099 steps of smaller fragments without spin. Its barriers differed from our DFT code's by a mean 0.004 eV (0.6% of their mean size), and by at most 0.03."], "outcome": "On the lowest proposed path DFT couldn't converge this step's saddle, so the barrier is only an estimate, which may be too high or too low. The top is no stationary point: DFT relaxed it with its reacting coordinates held where PET-MAD's path was highest, and with springs on any other bond within the adsorbate that was about to part. ", "in_rev-vdW-DF2": {"apart": {"O*": "O to 3 Ru", "CH2ICH*": "C to 3 Ru; H to 1 Ru; I to 1 Ru", "OH*": "O to 3 Ru"}, "at_the_top": {"bonds_to_the_slab_Å": {"C1–Ru(s)": [2.18], "I7–Ru(s)": [2.69, 2.71, 2.97], "O8–Ru(s)": [2.05, 2.08, 2.27]}, "own_bonds_Å": {"C1–H2": 1.11, "C1–H3": 1.31, "C1–C4": 1.41, "C4–H5": 1.09, "C4–H6": 1.1, "C4–I7": 2.52}, "bader_charge_e": -0.92, "bader_charges_e": {"C1": -0.32, "H2": -0.01, "H3": 0.33, "C4": -0.08, "H5": 0.05, "H6": 0.04, "I7": -0.02, "O8": -0.91}, "work_function_eV": {"clean": 5.3, "with_it": 4.62}, "d_band_centre_of_the_bonded_atoms_when_clean_eV": -1.46, "largest_move_of_a_slab_atom_Å": 0.07, "wavenumbers_cm-1": "1094i 22 61 68 122 156 224 281 296 387 434 580 634 786 932 946 1057 1182 1213 1316 1432 2864 2984 3073", "structure_Å": "C1 0.00 0.00 2.14; H2 -0.61 -0.90 2.36; H3 -0.87 0.98 2.03; C4 1.04 0.21 3.07; H5 1.57 1.16 3.06; H6 1.00 -0.28 4.05; I7 3.03 -1.12 2.30; O8 -1.92 1.71 1.50; Ru(s) 0.53 0.25 0.04; Ru(s) 1.94 -2.11 0.02; Ru(s) 3.29 0.27 0.01; Ru(s) 4.67 -2.10 0.02; Ru(s) -0.81 2.60 0.02; Ru(s) -2.17 0.31 -0.01; Ru(s) -3.44 2.58 0.05"}}, "notes": ["CH2CH2I* has no energy, as it relaxed to C2H4* + I*."], "run_times": ["a search for a fragment's poses with the learned potential PET-MAD (71 atoms): 662 s on 16 vCPUs (AMD EPYC).", "a search for a step's saddles with the learned potential PET-MAD (72 atoms): 2,497 s on 16 vCPUs (AMD EPYC).", "rev-vdW-DF2 search for a saddle and its ends in our DFT code, with the learned potential PET-MAD choosing the steps (72 atoms): 1,312 s on 16 vCPUs (AMD EPYC).", "rev-vdW-DF2 relaxation of a slab in our DFT code (64 atoms): 29 s on 16 vCPUs (AMD EPYC).", "rev-vdW-DF2 single point on a slab in our DFT code, with a search for lower electronic states, 3 runs (64 to 72 atoms): 16 to 561 s each on 16 vCPUs (AMD EPYC, Intel Xeon).", "r²SCAN+rVV10 single point on a slab in our DFT code, with a search for lower electronic states, 2 runs (64 to 72 atoms): 130 to 147 s each on 16 vCPUs (AMD EPYC).", "optB88-vdW single point on a slab in our DFT code, with a search for lower electronic states, 2 runs (64 to 72 atoms): 32 to 47 s each on 16 vCPUs (AMD EPYC).", "RPBE single point on a slab in our DFT code, with a search for lower electronic states, 2 runs (64 to 72 atoms): 24 to 40 s each on 16 vCPUs (AMD EPYC).", "searches for saddles and their ends with a learned potential, and not DFT (72 atoms): 18 s on one shared H100.", "rev-vdW-DF2 force constants of an adsorbate by finite differences in our DFT code, 2 runs (72 atoms): 339 to 444 s each on 16 vCPUs (AMD EPYC, Intel Xeon)."]}